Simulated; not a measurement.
{"material": "amorphous La₀.₉Hf₀.₁O₁.₅₅ on SiGe", "family": "amorphous insulators on silicon, germanium and other cubic channels", "design": {"channel": "SiGe", "host": "La", "guest": "Hf", "share": 0.1, "nitrogen": 0}, "what": "one periodic stack of partly crystallised La₀.₉Hf₀.₁O₁.₅₅ and SiGe(001), with two interfaces", "formula": "Hf4La36Ge44O78Si44", "method": "A stack is periodic, with two abrupt interfaces on SiGe(001), and has no native oxide, interlayer, hydrogen or fixed charge. The insulator has just enough extra anions to take the electrons of the faces' cut bonds. The channel is an unstrained, ordered cell of eight atoms, and not a random alloy. The insulator was melted and quenched between the faces by the learned potential PET-MAD, with every mass set to 25 u, under restraints that keep the channel whole, its back bonds free of anions, the anions apart and the film unpolarised. Then r²SCAN relaxed it for up to about eight steps at one k-point, with the channel's inner planes held, and lined up the two sides by the potentials at their atoms. The insulator's edges are medians over 6 cells of the glass alone, which PET-MAD quenched and r²SCAN relaxed. They are from PBE0 with 1/ε∞ of exact exchange, in one snapshot of PET-MAD's zero-point and 300 K vibrations. The channel's edges are HSE06's at r²SCAN's lattice, with the valence edge raised as spin–orbit coupling raises r²SCAN's. The code is our DFT code, but for the channel's lattice and spin–orbit shift and the glass's ε∞, which are VASP's.", "check_against_measurements": {"summary": "This method failed its check, against internal photoemission from one group on 12 channels and photoemission from seven groups on silicon. Between channels, a change in the insulator's conduction edge over the channel's valence edge was 0.68 eV off (root mean square), where 0.5 was allowed and predicting no change gives 0.70. A change of insulator was 0.69 eV off for electrons, against 0.64, and 0.87 for holes, against 0.92. Without silica, both were about twice as far off as predicting no change. Against internal photoemission, the conduction edges of insulators other than silica lay 0.5 eV too low on silicon, on average, and 0.5 eV too high on germanium. Barriers for holes were 0.7 eV too high on average, and Al₂O₃'s and HfO₂'s on silicon 0.9 to 2.3 eV too high. Nine of the alloy channels weren't compared, SiGe among them. The channel's gap, which the barrier for electrons subtracts, is unchecked, as are the density, the permittivity and the bonds.", "properties": {}}, "caveats": ["The potential feels no long-range field, and it sets where the ions near the interface end up, and so the interface's dipole. Melting eight pairs again in r²SCAN moved their mean barriers by up to 0.7 eV, and the standard errors leave that out.", "A stack has a gap if r²SCAN gives it over 0.3 eV at its one k-point. The others are averaged in, and the mean is unsound if they are the majority.", "By our own rule, a cell is partly crystallised if its cations' strongest Bragg peak is over half a perfect crystal's. Glassy ones have 0.15 to 0.4 of it, and some lie between.", "The hybrid's gaps of these glasses can miss those of real films by about 2 eV either way. Silica's is 9.9 eV against a measured 8.9 (Afanas'ev and Stesmans, 2000)."], "this_stack": {"electron_barrier_ev": 2.036, "hole_barrier_ev": 2.242, "r2scan_gap_at_one_k_point_ev": 1.145}, "mean_of_all_stacks": {"electron_barrier_ev": 2.165, "hole_barrier_ev": 2.112, "percent_with_a_gap": 80.0}, "partly_crystallised": true, "strongest_bragg_peak_of_the_cations": 0.678, "mean_atom_of_the_channel_faces": {"bonds_to_insulator_anions": 2.062, "bonds_to_insulator_cations": 0.0, "bonds_along_the_face": 0.0, "share_with_under_four_bonds": 0.0}, "largest_force_left_ev_angstrom": 0.113, "quench_ps": 14.4, "structure_from_learned_potential": {"lattice_angstrom": [[11.106, 0.0, 0.0], [0.0, 11.106, 0.0], [0.0, 0.0, 31.265]], "sites_fractional": [["Si", 0.0149, 0.0295, 0.4497], ["Ge", 0.2289, 0.2351, 0.4396], ["Si", 0.0291, 0.5088, 0.4459], ["Ge", 0.2485, 0.7204, 0.4523], ["Si", 0.52, 0.0103, 0.4428], ["Ge", 0.7338, 0.2344, 0.4381], ["Si", 0.5254, 0.5183, 0.4442], ["Ge", 0.7258, 0.7462, 0.4383], ["Si", 0.118, 0.3756, 0.397], ["Ge", 0.3786, 0.1196, 0.4002], ["Si", 0.1212, 0.8734, 0.4093], ["Ge", 0.3806, 0.6204, 0.4007], ["Si", 0.6184, 0.3779, 0.3983], ["Ge", 0.8864, 0.1226, 0.3979], ["Si", 0.6125, 0.8775, 0.3944], ["Ge", 0.8868, 0.6254, 0.403], ["Si", 0.0013, 0.2504, 0.3535], ["Ge", 0.2433, 0.9933, 0.3583], ["Si", 0.0067, 0.7539, 0.3583], ["Ge", 0.2488, 0.5005, 0.3553], ["Si", 0.4998, 0.249, 0.3553], ["Ge", 0.7492, 0.0013, 0.3545], ["Si", 0.4969, 0.7454, 0.3539], ["Ge", 0.7517, 0.5024, 0.3566], ["Si", 0.1223, 0.125, 0.3108], ["Ge", 0.3778, 0.375, 0.3108], ["Si", 0.1223, 0.625, 0.3108], ["Ge", 0.3778, 0.875, 0.3108], ["Si", 0.6223, 0.125, 0.3108], ["Ge", 0.8778, 0.375, 0.3108], ["Si", 0.6223, 0.625, 0.3108], ["Ge", 0.8778, 0.875, 0.3108], ["Si", 0.0027, 0.0, 0.2664], ["Ge", 0.2472, 0.25, 0.2664], ["Si", 0.0027, 0.5, 0.2664], ["Ge", 0.2472, 0.75, 0.2664], ["Si", 0.5027, 0.0, 0.2664], ["Ge", 0.7472, 0.25, 0.2664], ["Si", 0.5027, 0.5, 0.2664], ["Ge", 0.7472, 0.75, 0.2664], ["Si", 0.1223, 0.375, 0.222], ["Ge", 0.3778, 0.125, 0.222], ["Si", 0.1223, 0.875, 0.222], ["Ge", 0.3778, 0.625, 0.222], ["Si", 0.6223, 0.375, 0.222], ["Ge", 0.8778, 0.125, 0.222], ["Si", 0.6223, 0.875, 0.222], ["Ge", 0.8778, 0.625, 0.222], ["Si", 0.0027, 0.25, 0.1776], ["Ge", 0.2472, 0.0, 0.1776], ["Si", 0.0027, 0.75, 0.1776], ["Ge", 0.2472, 0.5, 0.1776], ["Si", 0.5027, 0.25, 0.1776], ["Ge", 0.7472, 0.0, 0.1776], ["Si", 0.5027, 0.75, 0.1776], ["Ge", 0.7472, 0.5, 0.1776], ["Si", 0.1223, 0.125, 0.1332], ["Ge", 0.3778, 0.375, 0.1332], ["Si", 0.1223, 0.625, 0.1332], ["Ge", 0.3778, 0.875, 0.1332], ["Si", 0.6223, 0.125, 0.1332], ["Ge", 0.8778, 0.375, 0.1332], ["Si", 0.6223, 0.625, 0.1332], ["Ge", 0.8778, 0.875, 0.1332], ["Si", 0.0038, 0.0025, 0.0882], ["Ge", 0.2471, 0.2482, 0.0869], ["Si", 0.0038, 0.5, 0.089], ["Ge", 0.2515, 0.7453, 0.0896], ["Si", 0.5028, 0.0009, 0.0887], ["Ge", 0.7515, 0.249, 0.0862], ["Si", 0.511, 0.4956, 0.0864], ["Ge", 0.745, 0.7517, 0.0875], ["Si", 0.109, 0.3638, 0.0442], ["Ge", 0.385, 0.1259, 0.0422], ["Si", 0.1296, 0.8762, 0.0466], ["Ge", 0.3839, 0.6218, 0.0446], ["Si", 0.6325, 0.3747, 0.0375], ["Ge", 0.8951, 0.1357, 0.0406], ["Si", 0.6162, 0.8747, 0.0432], ["Ge", 0.8857, 0.6345, 0.0447], ["Si", 0.9932, 0.2747, 0.9829], ["Ge", 0.2783, 0.9697, 0.0], ["Si", 0.029, 0.7404, 0.0019], ["Ge", 0.2305, 0.5066, 0.0055], ["Si", 0.5166, 0.2328, 0.9948], ["Ge", 0.7372, 0.0181, 0.0026], ["Si", 0.4844, 0.7599, 0.9982], ["Ge", 0.7931, 0.4956, 0.9949], ["O", 0.2203, 0.0708, 0.6992], ["O", 0.7788, 0.758, 0.6616], ["La", 0.9178, 0.0362, 0.728], ["O", 0.8143, 0.3872, 0.5763], ["La", 0.0124, 0.0108, 0.9353], ["O", 0.6316, 0.1066, 0.4506], ["O", 0.4352, 0.7955, 0.5944], ["La", 0.427, 0.3015, 0.8184], ["O", 0.9668, 0.454, 0.4883], ["O", 0.8035, 0.799, 0.8492], ["La", 0.7141, 0.7694, 0.9158], ["O", 0.744, 0.801, 0.4917], ["O", 0.3374, 0.7607, 0.8792], ["O", 0.5713, 0.1619, 0.5474], ["La", 0.7548, 0.6082, 0.8066], ["O", 0.6917, 0.3437, 0.893], ["O", 0.98, 0.2547, 0.6692], ["O", 0.6018, 0.4218, 0.7882], ["O", 0.4495, 0.2852, 0.9527], ["Hf", 0.2907, 0.5868, 0.7171], ["La", 0.1437, 0.0947, 0.6334], ["O", 0.2658, 0.2719, 0.648], ["O", 0.7635, 0.2665, 0.4927], ["La", 0.3785, 0.964, 0.8863], ["La", 0.9738, 0.7215, 0.7038], ["O", 0.4213, 0.3624, 0.576], ["La", 0.6248, 0.7653, 0.7124], ["O", 0.5927, 0.9404, 0.8899], ["O", 0.9724, 0.6235, 0.7717], ["La", 0.1865, 0.6808, 0.9157], ["O", 0.2948, 0.1629, 0.7843], ["O", 0.9302, 0.4117, 0.9769], ["O", 0.5457, 0.1915, 0.6426], ["O", 0.1197, 0.2564, 0.9553], ["La", 0.9242, 0.4089, 0.7228], ["O", 0.9919, 0.9216, 0.6752], ["O", 0.2652, 0.4854, 0.9496], ["La", 0.6463, 0.9391, 0.8158], ["O", 0.2809, 0.7305, 0.7612], ["O", 0.7537, 0.0552, 0.67], ["La", 0.7841, 0.2357, 0.6366], ["O", 0.6215, 0.1313, 0.9801], ["O", 0.296, 0.1754, 0.8768], ["O", 0.3297, 0.0422, 0.5946], ["La", 0.6958, 0.1377, 0.9051], ["O", 0.4806, 0.466, 0.4896], ["Hf", 0.257, 0.3204, 0.9125], ["O", 0.4271, 0.914, 0.8145], ["O", 0.3354, 0.4929, 0.6622], ["La", 0.5168, 0.9788, 0.6212], ["O", 0.8747, 0.4394, 0.825], ["La", 0.2721, 0.4742, 0.5295], ["La", 0.8774, 0.9028, 0.6128], ["La", 0.232, 0.2722, 0.7252], ["O", 0.9007, 0.2044, 0.9481], ["O", 0.8576, 0.1173, 0.5783], ["O", 0.8944, 0.7017, 0.5824], ["La", 0.2893, 0.9473, 0.7526], ["O", 0.1257, 0.3296, 0.5676], ["O", 0.5487, 0.6899, 0.9595], ["Hf", 0.5936, 0.4495, 0.7229], ["O", 0.1865, 0.5845, 0.5807], ["O", 0.3086, 0.4767, 0.7785], ["O", 0.3236, 0.711, 0.5022], ["La", 0.532, 0.7561, 0.5332], ["O", 0.9375, 0.5296, 0.6623], ["O", 0.0885, 0.6486, 0.8557], ["O", 0.7636, 0.5529, 0.9423], ["O", 0.138, 0.4735, 0.7178], ["La", 0.1054, 0.1481, 0.829], ["O", 0.6023, 0.4394, 0.6529], ["La", 0.3758, 0.1442, 0.5364], ["O", 0.6265, 0.6223, 0.4562], ["La", 0.5517, 0.4848, 0.9189], ["O", 0.1196, 0.129, 0.4631], ["O", 0.7882, 0.9644, 0.9511], ["O", 0.2829, 0.2903, 0.4887], ["O", 0.0868, 0.9812, 0.7794], ["O", 0.6618, 0.9039, 0.5729], ["La", 0.5866, 0.1305, 0.7142], ["O", 0.5004, 0.9384, 0.6997], ["Hf", 0.4345, 0.3456, 0.6424], ["O", 0.7369, 0.5671, 0.7269], ["La", 0.1291, 0.4491, 0.6337], ["O", 0.1384, 0.5959, 0.4641], ["O", 0.8636, 0.8479, 0.754], ["La", 0.7538, 0.2655, 0.805], ["O", 0.7306, 0.3078, 0.7192], ["La", 0.85, 0.6281, 0.5227], ["O", 0.0868, 0.9209, 0.5945], ["O", 0.04, 0.2763, 0.7711], ["La", 0.2258, 0.7738, 0.6061], ["La", 0.1043, 0.4916, 0.8063], ["O", 0.9298, 0.014, 0.4903], ["O", 0.7322, 0.0785, 0.7665], ["La", 0.7276, 0.0339, 0.5213], ["La", 0.8991, 0.3818, 0.8963], ["O", 0.4824, 0.6002, 0.7219], ["O", 0.2209, 0.9936, 0.9479], ["O", 0.1884, 0.6949, 0.6763], ["O", 0.6052, 0.7523, 0.7846], ["La", 0.4224, 0.6819, 0.8157], ["O", 0.6079, 0.6236, 0.8671], ["O", 0.8749, 0.1773, 0.8591], ["O", 0.4603, 0.3137, 0.7142], ["O", 0.3843, 0.8547, 0.9785], ["O", 0.5896, 0.1619, 0.836], ["La", 0.9585, 0.267, 0.5343], ["La", 0.6184, 0.3735, 0.5425], ["O", 0.3808, 0.4189, 0.877], ["O", 0.0723, 0.9635, 0.8703], ["O", 0.483, 0.9629, 0.49], ["O", 0.1311, 0.6357, 0.992], ["La", 0.9972, 0.8186, 0.8176], ["La", 0.7606, 0.5755, 0.6268], ["O", 0.6642, 0.5914, 0.5532], ["O", 0.1217, 0.3575, 0.8713], ["O", 0.0023, 0.7922, 0.9539]]}, "structure_after_r2scan": {"lattice_angstrom": [[11.106, 0.0, 0.0], [0.0, 11.106, 0.0], [0.0, 0.0, 31.265]], "sites_fractional": [["Si", 0.0092, 0.0312, 0.4491], ["Ge", 0.2241, 0.2364, 0.441], ["Si", 0.0256, 0.5126, 0.4456], ["Ge", 0.2452, 0.7231, 0.4505], ["Si", 0.5174, 0.0138, 0.4432], ["Ge", 0.7308, 0.2364, 0.4377], ["Si", 0.5191, 0.5208, 0.4438], ["Ge", 0.721, 0.7463, 0.4382], ["Si", 0.1161, 0.3759, 0.3976], ["Ge", 0.3747, 0.1238, 0.4013], ["Si", 0.1184, 0.8748, 0.4095], ["Ge", 0.3769, 0.623, 0.3995], ["Si", 0.6153, 0.3787, 0.3986], ["Ge", 0.8822, 0.1251, 0.3975], ["Si", 0.6094, 0.8782, 0.3949], ["Ge", 0.8825, 0.6285, 0.403], ["Si", 0.0006, 0.2505, 0.3532], ["Ge", 0.243, 0.9941, 0.3584], ["Si", 0.0055, 0.754, 0.358], ["Ge", 0.2473, 0.499, 0.3549], ["Si", 0.4982, 0.2486, 0.3553], ["Ge", 0.7474, 0.0001, 0.3544], ["Si", 0.4964, 0.7458, 0.3534], ["Ge", 0.7502, 0.5016, 0.3566], ["Si", 0.1223, 0.125, 0.3108], ["Ge", 0.3778, 0.375, 0.3108], ["Si", 0.1223, 0.625, 0.3108], ["Ge", 0.3778, 0.875, 0.3108], ["Si", 0.6223, 0.125, 0.3108], ["Ge", 0.8778, 0.375, 0.3108], ["Si", 0.6223, 0.625, 0.3108], ["Ge", 0.8778, 0.875, 0.3108], ["Si", 0.0027, 0.0, 0.2664], ["Ge", 0.2472, 0.25, 0.2664], ["Si", 0.0027, 0.5, 0.2664], ["Ge", 0.2472, 0.75, 0.2664], ["Si", 0.5027, 0.0, 0.2664], ["Ge", 0.7472, 0.25, 0.2664], ["Si", 0.5027, 0.5, 0.2664], ["Ge", 0.7472, 0.75, 0.2664], ["Si", 0.1223, 0.375, 0.222], ["Ge", 0.3778, 0.125, 0.222], ["Si", 0.1223, 0.875, 0.222], ["Ge", 0.3778, 0.625, 0.222], ["Si", 0.6223, 0.375, 0.222], ["Ge", 0.8778, 0.125, 0.222], ["Si", 0.6223, 0.875, 0.222], ["Ge", 0.8778, 0.625, 0.222], ["Si", 0.0027, 0.25, 0.1776], ["Ge", 0.2472, 0.0, 0.1776], ["Si", 0.0027, 0.75, 0.1776], ["Ge", 0.2472, 0.5, 0.1776], ["Si", 0.5027, 0.25, 0.1776], ["Ge", 0.7472, 0.0, 0.1776], ["Si", 0.5027, 0.75, 0.1776], ["Ge", 0.7472, 0.5, 0.1776], ["Si", 0.1223, 0.125, 0.1332], ["Ge", 0.3778, 0.375, 0.1332], ["Si", 0.1223, 0.625, 0.1332], ["Ge", 0.3778, 0.875, 0.1332], ["Si", 0.6223, 0.125, 0.1332], ["Ge", 0.8778, 0.375, 0.1332], ["Si", 0.6223, 0.625, 0.1332], ["Ge", 0.8778, 0.875, 0.1332], ["Si", 0.0021, 0.0032, 0.0891], ["Ge", 0.2461, 0.2486, 0.0876], ["Si", 0.0028, 0.5005, 0.0894], ["Ge", 0.2513, 0.7446, 0.0905], ["Si", 0.5008, 0.001, 0.089], ["Ge", 0.7516, 0.2484, 0.0868], ["Si", 0.5092, 0.496, 0.0873], ["Ge", 0.7442, 0.7521, 0.0887], ["Si", 0.1074, 0.3626, 0.0449], ["Ge", 0.3802, 0.1249, 0.0426], ["Si", 0.127, 0.8749, 0.0487], ["Ge", 0.3803, 0.6193, 0.0454], ["Si", 0.6308, 0.3742, 0.0392], ["Ge", 0.8918, 0.1323, 0.041], ["Si", 0.6137, 0.8715, 0.0445], ["Ge", 0.8815, 0.6338, 0.0459], ["Si", 0.987, 0.2715, 0.9861], ["Ge", 0.2734, 0.9669, 0.0014], ["Si", 0.0261, 0.7398, 0.0044], ["Ge", 0.2258, 0.5057, 0.0065], ["Si", 0.5173, 0.2315, 0.9975], ["Ge", 0.734, 0.0137, 0.0045], ["Si", 0.4807, 0.7577, 0.0006], ["Ge", 0.7877, 0.4942, 0.997], ["O", 0.1961, 0.068, 0.6993], ["O", 0.7615, 0.7512, 0.6622], ["La", 0.919, 0.0335, 0.7285], ["O", 0.8043, 0.3837, 0.5761], ["La", 0.006, 0.0117, 0.935], ["O", 0.6312, 0.1073, 0.4504], ["O", 0.4285, 0.7932, 0.5959], ["La", 0.4201, 0.2978, 0.8187], ["O", 0.9676, 0.459, 0.489], ["O", 0.7967, 0.7954, 0.8508], ["La", 0.7042, 0.7683, 0.9163], ["O", 0.7398, 0.8029, 0.4911], ["O", 0.3308, 0.7585, 0.8801], ["O", 0.5747, 0.1652, 0.5503], ["La", 0.7455, 0.6029, 0.8074], ["O", 0.6851, 0.3406, 0.8952], ["O", 0.9636, 0.2383, 0.6706], ["O", 0.5951, 0.4156, 0.7895], ["O", 0.4536, 0.2832, 0.9549], ["Hf", 0.2788, 0.5809, 0.7202], ["La", 0.1305, 0.1011, 0.6312], ["O", 0.2562, 0.2718, 0.6485], ["O", 0.7595, 0.272, 0.4919], ["La", 0.3731, 0.9633, 0.8847], ["La", 0.9552, 0.7129, 0.7059], ["O", 0.4141, 0.3632, 0.5765], ["La", 0.6075, 0.7582, 0.7125], ["O", 0.5866, 0.9386, 0.8903], ["O", 0.9629, 0.6229, 0.7756], ["La", 0.1796, 0.6844, 0.9171], ["O", 0.2862, 0.1581, 0.7849], ["O", 0.9232, 0.4094, 0.9808], ["O", 0.532, 0.1901, 0.6442], ["O", 0.1135, 0.2521, 0.9579], ["La", 0.9142, 0.3951, 0.7218], ["O", 0.9773, 0.9064, 0.6773], ["O", 0.2562, 0.4825, 0.9508], ["La", 0.6455, 0.9345, 0.8155], ["O", 0.2703, 0.7303, 0.7617], ["O", 0.7347, 0.0449, 0.6671], ["La", 0.7696, 0.2279, 0.6348], ["O", 0.6202, 0.1283, 0.984], ["O", 0.2872, 0.1714, 0.8786], ["O", 0.3241, 0.0428, 0.595], ["La", 0.6862, 0.1349, 0.907], ["O", 0.4708, 0.4705, 0.4891], ["Hf", 0.2463, 0.3176, 0.9128], ["O", 0.4194, 0.9111, 0.8141], ["O", 0.3272, 0.4888, 0.6655], ["La", 0.513, 0.9768, 0.6227], ["O", 0.868, 0.4338, 0.8273], ["La", 0.2622, 0.4771, 0.5293], ["La", 0.8656, 0.8985, 0.6146], ["La", 0.2225, 0.2661, 0.725], ["O", 0.8944, 0.2037, 0.9503], ["O", 0.8565, 0.1149, 0.5787], ["O", 0.8879, 0.6981, 0.5834], ["La", 0.282, 0.9445, 0.7515], ["O", 0.1149, 0.3357, 0.5691], ["O", 0.5428, 0.6861, 0.9618], ["Hf", 0.5846, 0.4435, 0.724], ["O", 0.1869, 0.5899, 0.5815], ["O", 0.2963, 0.4778, 0.7806], ["O", 0.3207, 0.7179, 0.4998], ["La", 0.5244, 0.7579, 0.5339], ["O", 0.9267, 0.5187, 0.6621], ["O", 0.0789, 0.6406, 0.8591], ["O", 0.7568, 0.5491, 0.9448], ["O", 0.1254, 0.4656, 0.7201], ["La", 0.0986, 0.1412, 0.8292], ["O", 0.5898, 0.4386, 0.6541], ["La", 0.3766, 0.1473, 0.5383], ["O", 0.6209, 0.6234, 0.4563], ["La", 0.5445, 0.4816, 0.9191], ["O", 0.1131, 0.1306, 0.4624], ["O", 0.782, 0.9616, 0.9529], ["O", 0.273, 0.2893, 0.491], ["O", 0.0799, 0.9757, 0.7806], ["O", 0.6541, 0.9033, 0.5726], ["La", 0.5803, 0.1268, 0.7157], ["O", 0.4847, 0.9364, 0.7019], ["Hf", 0.4258, 0.3438, 0.6426], ["O", 0.7277, 0.5619, 0.7282], ["La", 0.1236, 0.4572, 0.6347], ["O", 0.1379, 0.5975, 0.4627], ["O", 0.8557, 0.846, 0.7571], ["La", 0.7501, 0.26, 0.8066], ["O", 0.7183, 0.3024, 0.719], ["La", 0.8447, 0.6308, 0.5228], ["O", 0.0773, 0.9218, 0.5972], ["O", 0.0215, 0.2605, 0.7715], ["La", 0.2183, 0.7777, 0.6096], ["La", 0.0906, 0.4869, 0.8085], ["O", 0.9253, 0.0165, 0.4902], ["O", 0.7303, 0.0758, 0.7671], ["La", 0.7238, 0.0338, 0.5216], ["La", 0.8919, 0.3775, 0.8991], ["O", 0.4709, 0.5942, 0.7253], ["O", 0.2156, 0.9904, 0.9498], ["O", 0.1731, 0.6837, 0.6776], ["O", 0.598, 0.7485, 0.7852], ["La", 0.4133, 0.6806, 0.816], ["O", 0.5999, 0.6212, 0.8684], ["O", 0.8646, 0.1683, 0.8625], ["O", 0.4508, 0.3085, 0.7173], ["O", 0.3801, 0.8529, 0.982], ["O", 0.582, 0.1585, 0.8364], ["La", 0.9519, 0.2702, 0.5345], ["La", 0.612, 0.3774, 0.541], ["O", 0.3714, 0.4135, 0.878], ["O", 0.071, 0.9572, 0.8718], ["O", 0.4832, 0.9674, 0.4908], ["O", 0.1269, 0.6349, 0.9944], ["La", 0.991, 0.813, 0.8185], ["La", 0.7504, 0.5698, 0.6262], ["O", 0.6573, 0.5919, 0.5532], ["O", 0.1093, 0.3504, 0.8728], ["O", 0.9969, 0.7937, 0.9573]]}, "definitions": "The barrier for holes is the channel's valence edge less the insulator's, and that for electrons is the insulator's conduction edge less the channel's. By our own rule, the glass's valence edge passes over one filled level for every 20 anions, which in oxides usually puts it 0.2 to 0.7 eV under the highest, and with nitrogen can put it further. Its conduction edge passes over up to as many empty levels that are spread over fewer than ten atoms.", "run_times": ["r²SCAN and HSE06 on the channel's crystal in our DFT code (8 atoms): 40 s on 16 vCPUs (AMD EPYC).", "melt, quench and vibrations of the glass with PET-MAD, 6 runs (92 atoms): 702 to 2,034 s each on 4 vCPUs (AMD EPYC, Intel Xeon).", "r²SCAN relaxation of the glass in our DFT code, 6 runs (92 atoms): 170 to 773 s each on 16 vCPUs (AMD EPYC, Intel Xeon).", "levels of the glass in our DFT code, once with HSE06 and twice with dielectric-dependent PBE0, 6 runs (92 atoms): 469 to 843 s each on 16 vCPUs (AMD EPYC, Intel Xeon).", "melt and quench of the insulator on the channel with PET-MAD, 10 runs (206 atoms): 368 to 1,151 s each on 16 vCPUs (AMD EPYC, Intel Xeon).", "r²SCAN relaxation of the stack in our DFT code, 10 runs (206 atoms): 172 to 682 s each on 16 vCPUs (AMD EPYC, Intel Xeon)."]}